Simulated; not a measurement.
{"formula": "Ti3V3Sb2", "space_group": "Pmm2", "property": "magnetic ground state among collinear orders", "method": {"name": "r²SCAN", "program": "dft", "known_error": "On metals of V to Ni other than oxides and halides in our tests, it told rightly whether a magnet has a net moment or is an antiferromagnet in 82 of 96, made strong magnets' net moments 14% too large on average, and gave moments to 13 of 22 that have no magnetic order. Its competing phases and elements may have used any of our builds. Put on one zero, their energies agreed within 0.13 meV per atom in nine of ten, but about one magnetic run in fifty ended in another state."}, "notes": ["The moments are spins alone, and a site's is that within a sphere whose radius is about 0.4 of its atom's shortest bond.", "A label such as Ti1 counts that element's sites, in the structure's order.", "The values with spin–orbit coupling rest on a further run, with no atom moved and the spins started along c. All the others leave it out.", "Plain r²SCAN's moments in the antiferromagnetic metals that we tested were about right where the measured ones are large, but 1 to 2 μB too high where those are about 2 μB or less. Plain r²SCAN also gives moments, small or large, to many metals that have no magnetic order.", "r²SCAN's large moments on V made several metals' volumes over 5% too large in our tests."], "caution": "Some of these results are doubtful; see the notes after them.", "structure": {"cell": {"a": 5.099, "b": 5.082, "c": 5.101}, "sites": [["Ti", "1a", 0, 0, 0], ["Ti", "2h", 0.5, 0.2494, 0.2535], ["V", "1a", 0, 0, 0.5014], ["V", "2f", 0.2489, 0.5, 0.7548], ["Sb", "1b", 0, 0.5, 0.2569], ["Sb", "1c", 0.5, 0, 0.7514]], "relaxed_in": "r²SCAN", "starting_structure": "a calculated one from the Open Quantum Materials Database"}, "values": {"magnetic_order": "antiferromagnetic", "kind_of_order_is_decided_in_this_method": true, "net_moment_μB_per_formula_unit": 0.0, "site_moments_μB": {"Ti1": [0.11, -0.11], "Ti2": [0.22, -0.22], "V1": [1.04, -1.04], "V2": [1.61, -1.61]}, "with_spin_orbit": {"sizes_of_spin_moments_μB": {"Ti": {"from": 0.09, "to": 0.22}, "V": {"from": 1.03, "to": 1.61}}}, "without_it_on_the_same_k_points": {"sizes_of_spin_moments_μB": {"Ti": {"from": 0.09, "to": 0.22}, "V": {"from": 1.03, "to": 1.61}}}, "list_of_orders": [{"order": "spins opposed in all of the V2–V2 pairs at 2.49 Å, half of the V1–V2 pairs at 3.11 Å, half at 4.74 Å and all of the V1–V1 pairs at 5.03 Å (0.1 μB on Ti)", "energy_meV_per_magnetic_atom": -48}, {"order": "spins opposed in all of the V2–V2 pairs at 2.49 Å, half of the V1–V2 pairs at 3.11 Å, half at 4.74 Å and none of the V1–V1 pairs at 5.03 Å (0.1 μB on Ti)", "energy_meV_per_magnetic_atom": -44}, {"order": "spins opposed in all of the V2–V2 pairs at 2.49 Å, half of the V1–V2 pairs at 3.11 Å, half at 4.74 Å and none of the V1–V1 pairs at 5.03 Å (0.1 μB on Ti and 1.0 μB on V)", "energy_meV_per_magnetic_atom": -11.4}, {"order": "spins opposed in none of the V2–V2 pairs at 2.49 Å, all of the V1–V2 pairs at 3.11 Å, all at 4.74 Å and none of the V1–V1 pairs at 5.03 Å (no moment on Ti and 0.6 to 0.9 μB on V)", "energy_meV_per_magnetic_atom": 0}]}, "ground_state": {"method": "r²SCAN", "program": "dft", "energy_above_hull_meV_per_atom": 44}, "notes_on_the_results": {"notes": ["By their coarse meshes of k-points, the list's energies can be several meV off.", "Spins are opposed in all of the V2–V2 pairs at 2.54 Å and in all at 2.56 Å.", "This is the lowest state found from 18 collinear starts. The list's distances and energies, per V, are from rougher runs with fewer k-points, on the structure relaxed from parallel spins. The order that ends lowest has all of V2–V2 at 2.49 Å, all of Ti2–Ti2 at 2.49 Å, half of V1–V2 at 3.11 Å, half at 4.74 Å and all of V1–V1 at 5.03 Å opposed. With the two compared states relaxed and with the full k-points, this state lies 60 meV per V below the state that parallel spins led to. Some spins of a parallel start turned over by themselves, so there is no relaxed parallel state to compare with. The list leaves out further states, from −7.4 up.", "In its magnetic order, a distortion strains the crystal by up to 1.0% and shifts atoms by up to 0.04 Å, which is averaged out in the structure that is given."]}}